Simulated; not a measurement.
{"formula": "Mg3Al", "space_group": "P6_3/mmc", "property": "optical response and colour of a metal", "method": {"name": "r²SCAN", "program": "dft", "known_error": "In our tests on 21 metals, its reflectance near 633 nm missed the measured one by 4 percentage points in the median, but by 19 to 28 in copper, TiN and AuAl₂, and in an earlier test by 38 in VN."}, "notes": ["The spectrum is that of independent particles, without local fields or spin–orbit coupling. The free electrons' damping isn't calculated, but taken as 0.1 eV. The transitions between bands are smeared by 0.1 eV, and their lifetimes, which would smooth peaks and dips, are left out.", "A reflectance is a flat surface's at normal incidence, and the colour is that of its mirror reflection in daylight. They and ε are means over polarisations. The film is free-standing and has that mean ε, and the sunlight is AM1.5G. The sphere is far smaller than the wavelength, and a value for a range is a mean over photon energy.", "The lowest plasmon is taken as the first energy at which ε₁ rises through zero with an ε₂ under 2, or under 5 if that zero is sharp. The strongest peak of energy loss can lie far higher. Over 8 eV ε₁ often grazes zero, so the plasmon can be many eV wide, and another zero could have counted. Its energy hasn't been tested against measurement."], "values": {"unscreened_plasma_energy_of_free_electrons_eV": 7.07, "least_unscreened_plasma_energy_over_polarisations_eV": 6.9, "polarisation_of_plasmon_and_onset": "none, as they are those of the mean ε", "lowest_plasmon_eV": 12.15, "interband_onset_eV": null, "reflectance_percent": {"450 nm": 86, "550 nm": 85, "633 nm": 85, "650 nm": 85}, "permittivity_at_633_nm": {"ε1": -32, "ε2": 19}, "interband_ε2": {"0.5 eV": 109, "0.75 eV": 95, "1 eV": 81, "1.25 eV": 41, "1.5 eV": 33, "2 eV": 18, "3 eV": 5.0, "5 eV": 0.81}, "plasmonic_quality_−ε1/ε2_at_633_nm": 1.7, "colour_CIELAB": {"L*": 94, "a*": 0, "b*": -1, "C*": 1}, "sunlight_absorbed_by_an_opaque_piece_percent": 14, "daylight_through_a_10_nm_film_percent": 16, "width_of_hyperbolic_range_eV": 0.0, "absorption_of_a_small_sphere_in_water_um2_per_um3": {"400 to 700 nm": 5.6, "700 to 1350 nm": 1.5}, "mean_interband_ε2_from_800_to_2500_nm": 69}, "structure": {"cell": {"a": 6.155, "c": 5.023}, "sites": [["Mg", "6h", 0.8304, 0.6608, 0.25], ["Al", "2c", "1/3", "2/3", 0.25]], "relaxed_in": "r²SCAN", "starting_structure": "a calculated one from the Open Quantum Materials Database"}, "ground_state": {"method": "r²SCAN", "program": "dft", "energy_above_hull_meV_per_atom": 19, "magnetic_order": "none"}, "notes_on_the_results": {"notes": ["The free electrons' plasma energy is 7.07 eV (6.9 across c and 7.4 along c). With the transitions between bands, the lowest plasmon lies at 12.15 eV, where the mean ε₁ rises through zero and ε₂, with the free electrons' part, is 0.05.", "The mean ε₂ of the transitions between bands is already over 1 at 0.3 eV, the lowest energy that is looked at, so no onset is given. But it falls under 1 higher up. Counting only energies below 5 eV, it stays there longest from 4.75 eV, and that stretch lasts up to 19 eV, as far as is looked. A clear window, in which it stays under 1 just above the plasmon, is looked for only where the plasmon lies under 5 eV.", "At 633 nm, depending on the polarisation, it reflects 84% across c and 86% along c, a contrast of 3 points by the unrounded values.", "The absorption of a small sphere of it in water has no strong, clear peak between 0.5 and 5 eV, but rises to 123 μm² per μm³ by 5 eV. The sphere's plasmon needs ε₁ near −3.5 and a small ε₂."]}, "run_times": {"this_property": ["r²SCAN single point with independent-particle optics (8 atoms, 441 k-points, 86 bands, k·p interpolation between the k-points): 44 s on 4 vCPUs (AMD EPYC)."]}}